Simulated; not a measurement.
{"formula": "Sr8In2P", "space_group": "C2/m", "property": "electric field gradients and quadrupole couplings", "method": {"name": "r²SCAN", "program": "dft", "known_error": "These runs use the DFT code's usual PAW data, as the ground state did."}, "notes": ["The gradients are for atoms at rest. Vzz is the tensor's principal value of largest size. A coupling is the size of eQVzz/h, for the isotope's tabulated quadrupole moment Q (Stone, IAEA, INDC(NDS)-0833, 2021). A site's number counts its element's sites in the structure's order.", "Spin–orbit coupling is left out, which can move the gradients at and beside In. In our tests it moved some heavy elements' by next to nothing, and Bi's in Bi₂Se₃ by over half.", "The gradients are those of the magnetic state, whose order, uneven filling of the orbitals or slight distortion can give a site a gradient or an asymmetry that the structure's symmetry forbids. Where it makes a site's atoms differ, the largest is given. An NQR line leaves out the hyperfine field of that order, which would split it."], "caution": "Some of these results are doubtful; see the notes after them.", "values": {"sites": {"Sr1": {"Vzz_1e21_V_per_m2": 3.13, "asymmetry": 0.97, "isotope": "87Sr", "quadrupole_coupling_size_MHz": 23.1, "highest_NQR_line_MHz": 3.54}, "Sr2": {"Vzz_1e21_V_per_m2": -2.82, "asymmetry": 0.45, "isotope": "87Sr", "quadrupole_coupling_size_MHz": 20.8, "highest_NQR_line_MHz": 3.4}, "Sr3": {"Vzz_1e21_V_per_m2": 3.35, "asymmetry": 0.31, "isotope": "87Sr", "quadrupole_coupling_size_MHz": 24.7, "highest_NQR_line_MHz": 4.09}, "Sr4": {"Vzz_1e21_V_per_m2": 5.17, "asymmetry": 0.26, "isotope": "87Sr", "quadrupole_coupling_size_MHz": 38.2, "highest_NQR_line_MHz": 6.32}, "In": {"Vzz_1e21_V_per_m2": -10.9, "asymmetry": 0.68, "Vzz_axis": "at 80° to its shortest bond (to Sr)", "isotope": "115In", "quadrupole_coupling_size_MHz": 203, "highest_NQR_line_MHz": 32.5}, "P": {"Vzz_1e21_V_per_m2": 2.29, "asymmetry": 0.49}}}, "structure": {"cell": {"a": 24.734, "b": 4.523, "c": 8.822, "beta": 92.23}, "sites": [["Sr", "4i", 0.1064, 0, 0.5317], ["Sr", "4i", 0.1233, 0, 0.0131], ["Sr", "4i", 0.2652, 0, 0.2964], ["Sr", "4i", 0.4905, 0, 0.7737], ["In", "4i", 0.3397, 0, 0.6994], ["P", "2a", 0, 0, 0]], "relaxed_in": "r²SCAN", "starting_structure": "a calculated one from the Alexandria database"}, "ground_state": {"method": "r²SCAN", "program": "dft", "energy_above_hull_meV_per_atom": 62, "magnetic_order": "ferromagnetic", "kind_of_order_is_decided_in_this_method": false}, "notes_on_the_results": {"notes": ["At Sr1, Sr2, Sr3, Sr4 and P, a coarser mesh of k-points may change the gradient by up to a quarter, or by 0.04 × 10²¹ V/m² where it is small.", "Where the asymmetry is near 1, Vzz's sign and axis say little.", "The remaining notes are on the crystal's structure and ground state.", "The magnetic order is undecided, since a rougher run with opposed spins, which are slight within the atomic spheres, ended near or below parallel spins and wasn't followed up. DFT often gives a metal weak moments that the real one lacks, so this one's may not be real."]}, "run_times": {"this_property": ["r²SCAN single point with electric field gradients (11 atoms, 400 k-points, spin-polarised): 2.7 min on 16 vCPUs (Intel Xeon).", "r²SCAN single point with electric field gradients on a coarser k-mesh as a check (11 atoms, 225 k-points, spin-polarised): 36 s on 16 vCPUs (Intel Xeon).", "Together these used 53 vCPU-minutes."]}}